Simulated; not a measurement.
{"formula": "HfTi8", "space_group": "I4/mmm", "property": "Bader charges", "method": {"name": "r²SCAN, with Bader's analysis of an all-electron density by linearised augmented plane waves (LAPW), on the structure that was relaxed by PAW", "program": "The DFT code, after a first analysis in the DFT code", "known_error": "LAPW is used since a first analysis by PAW showed a very flat density between the atoms. There a small change of the density can create, remove or multiply the electrons outside the atoms, and the DFT code warns that even a small error or strain can change an atom's charge by over 1 e. We give no figure for LAPW's own error, and these values are for one functional, one volume and one k-mesh, and for its default basis. A larger basis can still change or remove a faint maximum."}, "notes": ["Sites are numbered by element in the order of the structure's list, and are given only where an element's atoms differ by 0.05 e or more.", "A Bader charge is not an oxidation state: in a salt it's usually smaller, and in an alloy it also counts how the atoms share the space.", "Our own script averages the atoms' charges, and gives any maximum of the density on a bond between two like atoms of a non-metal or metalloid to those atoms.", "Electrons between the atoms, as in an electride, count as an atom's unless the density has a maximum there.", "The values leave out spin–orbit coupling."], "values": {"mean_charges_e": {"Hf": -0.94, "Ti": 0.13}, "charges_of_unlike_sites_e": {"Ti1": 0.1, "Ti2": 0.15}, "mean_basin_volumes_Å3": {"Hf": 26.1, "Ti": 16.8}, "electrons_outside_the_atoms_per_formula_unit": 0.09}, "structure": {"cell": {"a": 8.832, "c": 4.134}, "sites": [["Hf", "2a", 0, 0, 0], ["Ti", "8h", 0.3289, 0.3289, 0], ["Ti", "8i", 0.3357, 0, 0]], "relaxed_in": "r²SCAN", "starting_structure": "a calculated one from the Alexandria database"}, "ground_state": {"method": "r²SCAN", "program": "dft", "energy_above_hull_meV_per_atom": 104, "magnetic_order": "none"}, "notes_on_the_results": {"notes": ["The density has maxima away from the nuclei, whose 0.09 electrons per formula unit belong to no atom.", "Those maxima are faint: on the way to a nearby nucleus the density falls by at most 0.12%. The charges of a formula unit's atoms add up to the electrons outside the atoms, and so depend on them too.", "A run by PAW on the same build, with a cutoff of 700 eV, has 0.08 electrons per formula unit outside the atoms, and the same charges within 0.01 e."]}, "run_times": {"this_property": ["r²SCAN single point with Bader charges (9 atoms, 648 k-points): 64 s on 4 vCPUs (AMD EPYC).", "r²SCAN all-electron LAPW single point with Bader charges (9 atoms, 648 k-points): 83 s on 4 vCPUs (Intel Xeon).", "r²SCAN single point with Bader charges (9 atoms, 648 k-points, 700 eV cutoff): 40 s on 4 vCPUs (Intel Xeon).", "Together these used 12 vCPU-minutes."]}}